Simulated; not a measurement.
{"formula": "Mg2HgCdS4", "space_group": "I-42m", "property": "point defect", "of": {"defect": "Mg vacancy"}, "method": {"name": "HSE06 supercell at one k-point, with the atoms held where r²SCAN left them after a search in PBEsol, and corrected for its size", "program": "VASP 6.6.1, with our DFT code for the band gap and the permittivities, and pydefect 0.10.1 for the correction", "known_error": "This sort of defect wasn't checked systematically, but donors' levels deeper than 0.1 eV were 0.3 eV from measured ones on average, and anion vacancies' 0.5 eV; it binds localised holes less deeply than our study in r²SCAN, by up to 2 eV in the widest gaps."}, "notes": ["Charges from +4 to −2 were calculated, in a supercell of 48 atoms whose images lie 10.8 Å apart. There, at one mean-value k-point, away from Γ, VASP relaxed 40 defect structures with PBEsol, and then, with r²SCAN, the best at each charge that the defect held. A relaxation stops, often at its first step in the second functional, once it is predicted to gain under 4 meV more in the first or 8 meV in the second, and that gain is counted. One that runs out of steps may have up to 50 meV left. The size correction (after Kumagai and Oba) uses a static permittivity of 8.8 to 9.6 by axis.", "VASP then ran HSE06 on seven of the defect's structures and on the perfect cell, with the atoms held. Those are the states that were stable in r²SCAN or might become so, and the hybrid hasn't tested any other charge. The valence-band top is the perfect cell's highest level, moved by r²SCAN's step from its k-point to the true top, and the gap of 2.6 eV is HSE06's by our DFT code. These values leave out spin–orbit coupling, which hardly changes the ground state's gap.", "Only the nearest neighbours are listed, so longer bonds may be left out.", "The remaining notes are on the crystal's structure and ground state.", "The gap in r²SCAN is typically 20 to 30% too narrow, by our tests."], "caution": "Some of these results are doubtful; see the notes after them.", "structure": {"cell": {"a": 5.799, "c": 11.475}, "sites": [["Mg", "4d", 0, 0.5, 0.25], ["Hg", "2a", 0, 0, 0], ["Cd", "2b", 0, 0, 0.5], ["S", "8i", 0.2479, 0.2479, 0.3673]], "relaxed_in": "r²SCAN", "starting_structure": "a calculated one from the Alexandria database"}, "values": {"host_band_gap_eV": 2.58, "stable_charges": [4, 2, 0, -2], "further_charges_may_be_stable": true, "transition_levels": [{"charges": "+4/+2", "above_valence_band_eV": 0.23, "below_conduction_band_eV": 2.36}, {"charges": "+2/0", "above_valence_band_eV": 1.03, "below_conduction_band_eV": 1.55}, {"charges": "0/-2", "above_valence_band_eV": 1.34, "below_conduction_band_eV": 1.25}]}, "ground_state": {"method": "r²SCAN", "program": "our DFT code", "energy_above_hull_meV_per_atom": 27, "magnetic_order": "none"}, "notes_on_the_results": {"notes": ["As the Fermi level rises through the gap, the defect's charge goes from +4 to +2, then 0, then −2. (+4/+2) lies 0.23 eV above the valence-band top and 2.36 eV below the conduction-band bottom. It takes more than one electron at once (negative U), and there the charge +3 lies 0.13 eV higher. (+2/0) lies 1.03 eV above the valence-band top and 1.55 eV below the conduction-band bottom. It takes more than one electron at once, and there the charge +1 lies at most 1.03 eV higher (which is what a free hole adds to the charge of 0), so the size of any negative U isn't known. (0/−2) lies 1.34 eV above the valence-band top and 1.25 eV below the conduction-band bottom. It takes more than one electron at once (negative U), and there the charge −1 lies 0.30 eV higher.", "Counting from the valence-band top, the study from r²SCAN's energies, in the same gap, has (+4/+3) at 0.10 eV; (+3/+2) at 0.14 eV; (+2/0) at 0.95 eV; (0/−1) unsettled at 0.99 eV; (−1/−2) at 1.46 eV. That study's energy at a charge of −1 isn't plain r²SCAN's, whose self-interaction tends to spread a carrier. The trapped hole's energy is taken from its orbital, as calculated in the same structure without that carrier.", "At a charge of −2, its 4 nearest S (at first 2.45 Å away) move about 0.05 Å inwards. At a charge of 0, its 4 nearest S (at first 2.45 Å away) move by 0.1 to 0.5 Å inwards, and two S have formed a bond of 2.09 Å. At a charge of +2, one S atom nearby moves 2.4 Å, into the empty site, and then has 2 S at 2.09 Å. At a charge of +4, one S atom nearby moves 2.3 Å, into the empty site, and then has 2 S at 2.01 to 2.09 Å, while one other S atom moves 1.9 Å towards the site, and 4 atoms have between them formed 3 S–S bonds of 2.01 to 2.10 Å.", "With self-interaction taken out, the study in r²SCAN traps a hole 1.46 eV from the valence-band top, at a charge of −1. Methods can differ by half an eV or more on such a carrier, even on one structure.", "At a charge of 0 or above, the vacancy's holes can bond the anions around it in many ways. So further starting structures brought those anions together, or moved one towards the empty site. The most promising new structures, if any, were also relaxed in r²SCAN, and count where it finds them clearly lower. A still lower one isn't ruled out. That near the valence-band top, and at so high a charge, (+4/+2) may not lie in the gap at all, given the error of the correction for the cell's size.", "HSE06 often makes so wide a gap too narrow, by a few tenths of an eV or, in the widest, by over 2 eV, so levels may lie further from one edge or both than is given, and one just inside the true gap may be missed."]}, "run_times": {"this_property": ["Our DFT code, r²SCAN single point (8 atoms, 75 k-points): 7 s on 4 vCPUs (AMD EPYC).", "Our DFT code, HSE06 single point with band energies (8 atoms, 75 k-points, bands at 1 k-point): 42 s on 16 vCPUs (AMD EPYC).", "Our DFT code, r²SCAN single point with band energies (8 atoms, 5×5×5 k-mesh, bands at 4 k-points): 7 s on 4 vCPUs (AMD EPYC).", "Our DFT code, r²SCAN DFPT Γ-point phonons, permittivity and Born charges with their ground state (8 atoms, 75 k-points, further k-points of its own for the field's response): 22 s on 16 vCPUs (AMD EPYC).", "pydefect, finite-size charge corrections, 52 runs: 2 to 4 s each on 4 vCPUs, summing to 2.4 min.", "Its runs, timed or not, include those on the perfect crystal, and the semilocal search for the defect's structures."]}}